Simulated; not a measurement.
{"formula": "NiSi2", "space_group": "Fm-3m", "property": "thermal expansion", "method": {"name": "the quasi-harmonic approximation to first order (Grüneisen's relation), by finite displacements in r²SCAN", "program": "The DFT code for the forces and stresses, with our own scripts for the phonons and their sums", "known_error": "In our test of r²SCAN on 24 metals, mostly elements, the mean coefficient near 300 K was typically 10% from the measured one, and nine in ten were within 27%."}, "notes": ["The phonons are frozen waves at 2 special wavevectors, in supercells of up to 12 atoms, with the crystal pulled and pushed by up to 0.8%.", "The modes and the stiffness are kept as at 0 K, so above 300 K a real crystal's coefficient usually rises further than these do.", "The full quasi-harmonic approximation, which lets the crystal soften as it swells, is no surer than the first order. Here it takes each frequency as a straight line in the strain, which raised its value by 1 to 8% in our test on seven cubic crystals.", "In our test, a finer set of wavevectors typically moved the Grüneisen parameter of a group of modes by under 0.1, but by up to 0.4, and its mean frequency by up to 6%.", "Left out are defects, melting and other changes of phase, and any anharmonicity beyond the modes' shift with strain.", "The electrons are smeared by 0.25 eV, which weakens any anomaly that comes from the Fermi surface.", "A mean coefficient is over the directions, and at one temperature unless a range is named. The bulk moduli are Reuss's bound. Those at 0 and 300 K are the static lattice's at those temperatures' volumes, so they have only the softening that comes from swelling. The modes are grouped by frequency, and their Grüneisen parameters are weighted by heat capacity. Those, the thermal pressures and any compliances are at the volume of 0 K with zero-point motion, and the mean coefficient is the thermal pressure over three times the modulus there."], "values": {"mean_linear_expansion_at_300_K_1e-6_per_K": 9.9, "mean_linear_expansion_by_temperature_1e-6_per_K": {"100 K": 3.7, "200 K": 8.2, "300 K": 9.9, "400 K": 10.6, "500 K": 11.0, "700 K": 11.3, "1000 K": 11.5, "1300 K": 11.6}, "mean_linear_expansion_from_300_to_1000_K_1e-6_per_K": 11.1, "fully_quasi_harmonic_expansion_at_300_K_1e-6_per_K": 10.3, "mean_gruneisen_parameter_at_300_K": 1.72, "mean_frequency_by_third_of_the_modes_cm-1": {"lowest": 171, "middle": 296, "highest": 369}, "gruneisen_parameter_by_third_of_the_modes": {"lowest": 1.5, "middle": 1.8, "highest": 1.9}, "part_of_mean_expansion_by_third_of_the_modes_1e-6_per_K": {"lowest": 3.2, "middle": 3.3, "highest": 3.4}, "thermal_pressure_at_300_K_MPa_per_K": 4.7, "zero_point_swelling_percent_of_volume": 0.72, "volume_at_300_K_Å3_per_atom": 13.17, "density_at_300_K_g_per_cm3": 4.83, "static_bulk_modulus_GPa": 162, "bulk_modulus_at_0_K_GPa": 158, "bulk_modulus_at_300_K_GPa": 155, "heat_capacity_at_constant_pressure_at_300_K_J_per_K_mol_atoms": 21.8, "specific_heat_at_300_K_J_per_g_K": 0.57, "electrons_part_of_heat_capacity_J_per_K_mol_atoms": 0.2}, "measured": ["Measured: density 4.803 g/cm³ (cubic).", "Measured: density 4.83 g/cm³.", "Measured: density 4.84 g/cm³ (C1 (CaF2 type)).", "Measured: linear thermal expansion coefficient 12.06 10⁻⁶/K.", "Measured: volume 13.17 Å³/atom (diffraction)."], "structure": {"cell": {"a": 5.384}, "sites": [["Ni", "4a", 0, 0, 0], ["Si", "8c", 0.25, 0.25, 0.25]], "relaxed_in": "r²SCAN", "starting_structure": "a measured one from the Crystallography Open Database"}, "ground_state": {"method": "r²SCAN", "program": "dft", "energy_above_hull_meV_per_atom": 0, "magnetic_order": "none"}, "notes_on_the_results": {"notes": ["The wavevectors were chosen by the learned potentials PET-OMAD and PET-MAD, which give 11.2 and 10.9 × 10⁻⁶/K for the mean coefficient, on structures that the potentials relaxed and DFT didn't. In our tests such a set typically missed a denser one's mean coefficient by 1%, and one time in ten by 4%.", "No mode at these wavevectors has a negative Grüneisen parameter.", "In DFT the crystal passes our test of stability at the wavevectors that give these numbers, near the volume that zero-point motion gives it. It is stable throughout the zone in the learned potentials PET-OMAD, PET-MAD and PET-OMat, on structures that the potentials relaxed and DFT didn't.", "A separate calculation of its harmonic spectrum, by frozen waves, found no imaginary mode at its own wavevectors."]}, "run_times": {"this_property": ["The learned potential PET-OMAD, relaxation, and quasi-harmonic phonons in supercells (3-atom unit cell): 36 s on 4 vCPUs (AMD EPYC).", "The learned potential PET-MAD, relaxation, and quasi-harmonic phonons in supercells (3-atom unit cell): 35 s on 4 vCPUs (AMD EPYC).", "The learned potential PET-OMat, relaxation, and quasi-harmonic phonons in supercells (3-atom unit cell): 38 s on 4 vCPUs (AMD EPYC).", "r²SCAN single point, 6 runs (3 atoms, 15×15×15 k-mesh): 2 to 3 s each on 4 vCPUs (AMD EPYC), summing to 13 s.", "r²SCAN single point, 10 runs (12 atoms): from 8 s (180 k-points) to 27 s (216 k-points) on 16 vCPUs, summing to 2.9 min.", "Together these used 55 vCPU-minutes."]}}